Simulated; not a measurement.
{"material": "amorphous Si₃₆As₂₄Te₄₀", "family": "selector and phase-change alloys", "design": {"base": "Te", "second": "As", "second_percent": 24, "third": "Si", "third_percent": 36, "fourth": null, "fourth_percent": 0}, "nominal_atomic_percent": {"As": 24.0, "Si": 36.0, "Te": 40.0}, "method": "One cell of this glass, which learned potentials quenched from the melt and DFT then relaxed. One cell's values scatter about the glass's. The melts were cooled under a load, which was chosen to bring six trial glasses near their measured densities. So fast a quench leaves more disorder than a real glass has, and the composition may really crystallise or unmix. VASP then calculated the cells in r²SCAN+rVV10 at one k-point, without spin. A cell counts as relaxed if no force is over 0.15 eV/Å. A learned potential proposes how the ions follow a strain or a field, and directions in which it slides are pinned. That can leave one cell's modulus a fifth too high. The moduli are Voigt's averages, an upper bound. Neighbours are counted within 0.4 Å of the sum of their covalent radii but not across four-membered rings, and their means are over the atoms. The mean bond length averages each kind of bond's median. The formation energy is from the elements' crystals and molecules, whose runs had their own cutoff and k-meshes, with no correction. The electrons' responses are plain r²SCAN's. The spectrum is of independent electrons on a finer mesh, with the empty bands raised by HSE06's shift. Tauc's line is fitted where α is 100,000 to 400,000 per cm. The index is at 1550 nm, from that spectrum alone. The index leaves out the defects' absorption, below the Tauc gap or under 0.25 eV in r²SCAN. A nearly gapless cell's index can be a fifth from the others'.", "check_against_measurements": {"summary": "Against measurements on chalcogenide films and glasses, this method's mean error, and its root-mean-square error in a change, were: density 3% low and 4% (32 cases, and 1 with no value); Young's modulus 14% low and 20% (32 cases); index 7% high and 11% (18 cases); dielectric constant κ 4% high and 24% (8 cases, and 2 with no value); Tauc gap 22% low and 29% (27 cases). Over amorphous materials of all sorts, they were 1% high and 2% for 50 bond lengths, and 1% high and 13% for 53 coordination numbers. Between like materials the Tauc gap did no better than predicting no change. There were too few cases to judge dielectric constant κ. No formation energy or thermal conductivity was compared.", "properties": {"density": {"bar": "met", "least_change_taken_as_resolved": "10%"}, "Young's modulus": {"bar": "missed, with an error in a change of 20%, against a bar of 13% and 44% for predicting no change", "least_change_taken_as_resolved": "22%"}, "refractive index": {"bar": "missed, with an error in a change of 11%, against a bar of 3.5% and 22% for predicting no change", "least_change_taken_as_resolved": "13%"}, "mean bond length": {"bar": "missed, with an error in a change of 2.7% among films, against a bar of 2% and 22% for predicting no change", "least_change_taken_as_resolved": "4%"}, "mean coordination number": {"bar": "missed, with an error in a change of 13% (15% among films), against a bar of 10% and 69% for predicting no change", "least_change_taken_as_resolved": "17%"}}, "failed": {"Tauc gap, between like materials": "an error in a change of 29%, against a bar of 9% and 24% for predicting no change"}}, "atoms_in_the_cell": {"As": 24, "Si": 36, "Te": 40}, "density_g_per_cm3": 4.41, "youngs_modulus_gpa": 28.908, "mean_coordination": 3.0, "mean_bond_length_angstrom": 2.499, "formation_energy_ev_per_atom": 0.055, "bulk_modulus_gpa": 22.191, "shear_modulus_gpa": 11.267, "failures": [], "structure_from_the_learned_potential": {"cubic_cell_side_angstrom": 14.374, "positions_angstrom": {"As": [[0.162, 5.376, 0.657], [10.996, 4.987, 1.163], [2.82, 4.564, 4.526], [14.248, 11.064, 6.948], [3.971, 2.651, 9.816], [2.503, 2.637, 2.953], [11.134, 4.687, 6.091], [11.135, 8.345, 3.234], [7.102, 4.31, 8.168], [13.447, 2.057, 11.662], [1.376, 14.263, 5.376], [10.824, 1.194, 2.681], [8.686, 10.656, 4.434], [3.326, 6.195, 12.034], [4.171, 3.0, 5.959], [6.094, 0.368, 13.115], [11.429, 8.356, 7.113], [10.652, 9.336, 0.577], [1.797, 1.779, 8.978], [8.759, 14.156, 2.955], [10.239, 0.344, 11.116], [6.9, 5.726, 14.226], [1.736, 8.6, 13.77], [3.625, 5.958, 1.643]], "Si": [[7.631, 7.064, 1.804], [8.519, 12.148, 6.252], [0.711, 10.284, 9.049], [12.641, 6.544, 5.987], [10.489, 11.657, 1.023], [9.656, 3.08, 1.837], [2.734, 3.989, 11.406], [0.742, 8.273, 3.26], [10.835, 9.394, 12.575], [9.89, 8.726, 5.249], [4.144, 8.843, 13.996], [4.664, 6.547, 14.005], [7.72, 7.607, 12.957], [11.47, 0.573, 0.451], [6.304, 8.295, 11.163], [2.145, 4.161, 1.152], [4.262, 1.007, 0.163], [1.898, 10.447, 0.84], [5.089, 6.422, 10.533], [13.023, 5.111, 2.492], [9.613, 0.465, 13.439], [2.093, 10.526, 6.258], [2.094, 1.922, 6.597], [4.659, 4.152, 8.011], [7.714, 6.638, 7.707], [0.882, 3.767, 5.675], [9.823, 6.445, 2.611], [0.633, 13.295, 7.393], [9.384, 5.365, 4.607], [10.118, 12.206, 3.299], [13.113, 7.091, 3.785], [8.872, 12.641, 13.95], [8.135, 7.123, 5.449], [8.355, 14.303, 5.314], [1.591, 7.183, 1.316], [11.429, 13.85, 6.589]], "Te": [[13.051, 9.113, 13.909], [7.524, 9.277, 0.509], [7.522, 8.879, 8.997], [6.164, 7.332, 3.88], [7.971, 3.51, 3.712], [2.434, 13.559, 9.194], [4.803, 10.176, 11.938], [14.078, 8.104, 9.836], [7.946, 0.901, 9.835], [13.126, 2.361, 14.303], [8.26, 2.485, 14.159], [3.941, 6.554, 8.275], [5.048, 2.401, 2.097], [12.606, 12.732, 0.179], [3.184, 10.152, 8.571], [14.232, 11.942, 10.753], [2.404, 2.47, 13.473], [0.15, 10.651, 2.645], [0.216, 4.408, 11.173], [0.094, 5.477, 7.395], [12.321, 12.908, 4.402], [2.39, 8.25, 5.207], [10.334, 12.059, 7.962], [12.048, 9.995, 10.301], [9.094, 11.244, 11.797], [9.95, 1.484, 6.419], [2.824, 13.839, 1.476], [5.97, 0.212, 6.136], [6.112, 13.465, 10.696], [6.884, 4.615, 10.756], [3.232, 12.399, 5.021], [1.937, 12.41, 13.641], [6.451, 12.731, 0.33], [11.092, 2.821, 10.786], [6.25, 12.044, 7.36], [10.253, 6.203, 8.235], [13.331, 3.109, 4.081], [13.196, 0.553, 8.014], [10.007, 7.056, 12.072], [4.168, 10.032, 1.851]]}}, "structure_relaxed_by_dft": {"cubic_cell_side_angstrom": 14.39, "positions_angstrom": {"As": [[0.138, 5.451, 0.572], [11.022, 4.939, 1.152], [2.817, 4.626, 4.524], [14.278, 11.133, 7.289], [4.059, 2.677, 9.821], [2.493, 2.686, 2.935], [11.228, 4.667, 6.059], [11.137, 8.354, 3.156], [7.123, 4.328, 8.157], [13.474, 2.037, 11.758], [1.255, 14.324, 5.39], [10.885, 1.136, 2.702], [8.747, 10.635, 4.438], [3.333, 6.186, 12.047], [4.177, 3.024, 5.917], [6.075, 0.424, 13.208], [11.552, 8.357, 7.039], [10.659, 9.31, 0.42], [1.895, 1.776, 8.974], [8.811, 14.128, 2.927], [10.261, 0.29, 11.141], [6.837, 5.706, 14.284], [1.717, 8.635, 13.699], [3.548, 5.973, 1.638]], "Si": [[7.637, 7.038, 1.812], [8.504, 12.139, 6.243], [0.783, 10.399, 9.421], [12.691, 6.543, 5.887], [10.533, 11.604, 0.987], [9.718, 3.029, 1.861], [2.759, 3.978, 11.429], [0.71, 8.372, 3.2], [10.817, 9.36, 12.429], [9.952, 8.686, 5.219], [4.073, 8.839, 13.984], [4.628, 6.551, 14.037], [7.661, 7.575, 13.005], [11.491, 0.529, 0.46], [6.299, 8.318, 11.187], [2.083, 4.181, 1.098], [4.249, 1.008, 0.31], [1.824, 10.572, 0.666], [5.077, 6.463, 10.518], [13.066, 5.159, 2.437], [9.625, 0.423, 13.465], [2.022, 10.559, 6.392], [2.08, 1.976, 6.581], [4.662, 4.15, 7.982], [7.842, 6.641, 7.762], [0.855, 3.823, 5.671], [9.847, 6.431, 2.573], [0.737, 13.347, 7.502], [9.454, 5.346, 4.59], [10.182, 12.177, 3.289], [13.129, 7.139, 3.699], [8.882, 12.614, 13.964], [8.21, 7.091, 5.484], [8.387, 14.286, 5.291], [1.561, 7.269, 1.262], [11.509, 13.802, 6.667]], "Te": [[13.03, 9.034, 13.709], [7.491, 9.243, 0.559], [7.502, 8.894, 9.003], [6.22, 7.358, 3.933], [8.001, 3.516, 3.698], [2.81, 13.699, 8.938], [4.814, 10.203, 11.964], [14.039, 8.167, 9.956], [7.959, 0.896, 9.886], [13.215, 2.305, 0.026], [8.287, 2.456, 14.216], [3.905, 6.548, 8.262], [5.024, 2.665, 2.059], [12.643, 12.714, 0.156], [3.209, 10.125, 8.638], [0.12, 11.934, 11.272], [2.396, 2.441, 13.493], [0.059, 10.693, 2.504], [0.229, 4.353, 11.117], [0.064, 5.488, 7.423], [12.389, 12.83, 4.469], [2.278, 8.316, 5.217], [10.28, 12.046, 7.999], [11.752, 9.701, 10.047], [9.017, 11.284, 11.788], [10.014, 1.419, 6.428], [2.922, 13.826, 1.654], [5.968, 0.227, 6.041], [6.012, 13.613, 10.789], [6.816, 4.585, 10.735], [3.024, 12.395, 4.919], [1.951, 12.563, 13.452], [6.467, 12.79, 0.394], [11.098, 2.817, 10.957], [6.188, 12.097, 7.277], [10.378, 6.262, 8.293], [13.325, 3.177, 4.065], [13.222, 0.483, 8.201], [9.925, 6.954, 12.211], [4.067, 10.078, 1.79]]}}, "run_times": ["melt and quench on a learned NEP in LAMMPS, and an anneal on PET-MAD-S 1.6, 6 runs (100 atoms): 1,244 to 1,282 s each on 4 vCPUs (AMD EPYC).", "r²SCAN+rVV10 relaxation in VASP, 6 runs (100 atoms): 440 to 1,298 s each on 16 vCPUs (AMD EPYC, Intel Xeon).", "r²SCAN response to a field in VASP, 4 runs (100 atoms): 1,443 to 2,511 s each on 16 vCPUs (AMD EPYC, Intel Xeon).", "r²SCAN+rVV10 force constants in VASP, 4 runs (100 atoms): 415 to 623 s each on 16 vCPUs (AMD EPYC).", "r²SCAN+rVV10 elastic constants in VASP, 6 runs (100 atoms): 629 to 1,139 s each on 16 vCPUs (AMD EPYC, Intel Xeon).", "HSE06 levels in VASP, 4 runs (100 atoms): 134 to 195 s each on 16 vCPUs (AMD EPYC).", "r²SCAN optical spectrum in VASP, 4 runs (100 atoms): 421 to 672 s each on 16 vCPUs (AMD EPYC, Intel Xeon)."]}